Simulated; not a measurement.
{"formula": "CuGa2S4", "space_group": "P-42m", "property": "surface energy and work function", "of": {"face": "(0 0 1)", "termination": "half a plane of Cu, with 2 S at 1.34 Å beneath it as cut"}, "method": {"name": "r²SCAN on a slab", "program": "dft", "known_error": "In our r²SCAN tests on four faces of Fe and Ni, work functions were 0.25 to 1.0 eV too low, and Fe's mean surface energy matched measurement; other magnets' are untested."}, "notes": ["The slab was started in the crystal's magnetic order, and no other was tried at the face.", "The surface stress is rough: in our test on one face of a metal, it went from 0.8 to 1.9 N/m with the mesh and the thickness.", "The cut leaves half of one plane on each side, and a face that ends in a whole plane can have very different values.", "The cut breaks 7.7 Cu–S (2.29 Å) bonds per nm², for the two new faces together.", "The slab is bare and stoichiometric. A learned potential (PET-OMat) chose its cut and starting positions, from which r²SCAN relaxed it. A reconstruction may have been missed, and no other thickness was tried."], "caution": "Some of these results are doubtful; see the notes after them.", "values": {"surface_energy_J_per_m2": 0.38, "work_function_eV": 5.97, "tensile_surface_stress_averaged_over_directions_N_per_m": 0.3, "outer_atoms_move_out_from_slab_middle_A": {"Cu": -0.91}}, "structure": {"cell": {"a": 5.086, "c": 5.487}, "sites": [["Cu", "1a", 0, 0, 0], ["Ga", "2f", 0.5, 0, 0.5], ["S", "4n", 0.2578, 0.2578, 0.2439]], "relaxed_in": "r²SCAN", "starting_structure": "a calculated one from the Alexandria database", "slab": {"atoms": 28, "thickness_A": 11.0, "surface_cell": {"a": 5.09, "b": 10.17, "gamma": 90.0}}}, "ground_state": {"method": "r²SCAN", "program": "dft", "energy_above_hull_meV_per_atom": 65, "magnetic_order": "antiferromagnetic"}, "notes_on_the_results": {"notes": ["The atoms of so soft a crystal can stay where the learned potential left them, with forces under the limit, so the outer atoms' moves are unsure.", "Another cut of this face gives 0.39 J/m², as the mean of its two sides.", "The remaining notes are on the crystal's structure and ground state.", "DFT often gives a metal weak moments that the real one lacks, so this one's may not be real."]}, "run_times": {"this_property": ["The learned potential PET-OMat, first guess at the structure, which DFT may not use (14 atoms): 9 s on 4 vCPUs (AMD EPYC).", "The learned potential PET-OMat, screening and relaxations of candidate slabs, 5 runs: from 49 s (at most 96 atoms, 1 face) to 6.3 min (at most 96 atoms, 12 faces) on 16 vCPUs (AMD EPYC), summing to 12 min.", "r²SCAN relaxation in a fixed cell, 4 runs (spin-polarised, cell with vacuum): from 1.7 min (28 atoms, 32 k-points, 5 steps) to 5.5 min (84 atoms, 16 k-points, 9 steps) on 16 vCPUs, summing to 13 min.", "r²SCAN single point, 7 runs (spin-polarised): from 71 s (28 atoms, 390 k-points) to 8.6 min (56 atoms, 40 k-points, cell with vacuum) on 16 vCPUs (Intel Xeon), summing to 27 min.", "Together these used 14 vCPU-hours.", "These runs were for 4 cuts of its faces together."]}}